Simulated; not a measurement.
{"formula": "Mg2FeTaO6", "space_group": "R3", "property": "lattice thermal conductivity", "of": {"temperature_K": 600}, "method": {"name": "the phonons' Boltzmann equation with three-phonon, four-phonon and isotope scattering but none by spins, and wave-like tunnelling between branches, on forces from r²SCAN+U", "program": "The DFT code, phono3py 4.13 and FourPhonon 1.3, with our own scripts for the force constants", "known_error": "In our test of r²SCAN near 300 K on 44 crystals that are bonded in three dimensions, it lay typically 13% above single crystals' measured values and 50% above polycrystals', and one in ten was off by a factor of 2. None of those was a metal or a magnet, or held hydrogen."}, "notes": ["The crystal is taken as perfectly ordered, and any mixing of its elements on one kind of site, as in a solid solution, would usually lower the conductivity, and greatly if their masses differ widely.", "The conductivity is a mean over directions, for the perfect lattice as it is at 0 K, whether or not that survives to this temperature.", "The force constants were fitted to the forces in 70 randomly displaced supercells, with Born charges found by perturbation theory with PBEsol+U, on the crystal as relaxed in that, with a U of 3.5 eV on Fe.", "The forces are those of the antiferromagnetic state that was calculated, at 0 K. Heat that the spins carry is left out, and so is their scattering of phonons. That scattering would lower the lattice's part, above all where the spins are disordered. In our test at 300 K, MnF₂, MnO and MnTe, and NiO and Fe₂O₃ with a U, came out at 0.7 to 1.4 times their measured conductivities, but Cr₂O₃ at 3.4 times.", "The strongest bonds set the cubic forces' share, which says little of a loosely held atom.", "The carriers' medians are weighted by the heat that each mode carries, and that of the free path needn't be the product of the other two. These medians follow whichever modes still carry the heat, so more scattering can raise them.", "Branches are counted from the lowest at each wavevector.", "The phonons' mesh has 1,089 wavevectors, and a listed mode's share of the heat is that of all its equivalent wavevectors together. The modes nearest Γ also stand for the longer waves that the mesh misses, so their shares, and those of the lowest frequencies, depend on the mesh.", "Tunnelling between branches is in the conductivity, and is left out of the shares of the heat and of the medians.", "An element's sites are numbered in the order in which the structure lists them.", "The heat capacity and the diffusivity too are the vibrations' alone.", "Wavevectors q are in the reciprocal axes of the conventional cell.", "The values leave out spin–orbit coupling.", "The remaining notes are on the crystal's structure and ground state.", "In our tests on oxides, the gap in r²SCAN with a U missed measured ones by 0.5 eV on average, and was about as often too wide as too narrow.", "r²SCAN+U can choose the wrong magnetic order, or give one to a crystal that really has none."], "structure": {"cell": {"a": 5.14, "c": 13.881}, "sites": [["Mg", "3a", 0, 0, 0], ["Mg", "3a", 0, 0, 0.4987], ["Fe", "3a", 0, 0, 0.7129], ["Ta", "3a", 0, 0, 0.2084], ["O", "9b", 0.0373, 0.348, 0.2726], ["O", "9b", 0.042, 0.6832, 0.7746]], "relaxed_in": "r²SCAN+U (U = 2.5 eV on Fe)", "starting_structure": "a calculated one from the Alexandria database"}, "values": {"conductivity_W_per_m_K": 3.8, "conductivity_by_axis_W_per_m_K": {"a": 3.8, "b": 3.8, "c": 3.8}, "isotopically_pure_conductivity_W_per_m_K": 3.8, "conductivity_in_100_nm_grains_W_per_m_K": 2.8, "conductivity_by_axis_within_one_100_nm_grain_W_per_m_K": {"a": 2.9, "b": 2.9, "c": 2.7}, "frequency_below_which_heat_is_carried_in_100_nm_grains_cm-1": {"50%": 79, "90%": 249}, "percent_of_heat_by_the_lowest_three_branches_in_100_nm_grains": 86, "lattice_thermal_diffusivity_mm2_per_s": 1.0, "isochoric_heat_capacity_MJ_per_m3_K": 3.61, "heat_carriers": {"median_free_path_nm": 28, "median_speed_km_per_s": 3.8, "median_lifetime_ps": 6.6, "percent_of_heat_capacity_that_carries_half_the_heat": 0.34}, "frequency_below_which_heat_is_carried_cm-1": {"50%": 62, "90%": 138}, "percent_of_heat_by_frequency_cm-1": {"0 to 50": 36, "50 to 100": 42, "100 to 150": 13, "150 to 200": 2, "200 to 250": 1, "250 to 300": 2, "300 to 350": 2, "over 350": 3}, "percent_of_heat_by_branch": {"1": 21, "2": 39, "3": 30, "4": 1, "5": 1, "6": 1, "7 to 30": 7}, "modes_that_carry_the_most_heat": [{"branch": 3, "at": "q = (1/11, 0, 0)", "equivalent_wavevectors": 6, "frequency_cm-1": 49, "speed_km_per_s": 7.0, "lifetime_ps": 17, "percent_of_heat": 9.0}, {"branch": 2, "at": "q = (1/11, 0, 0)", "equivalent_wavevectors": 6, "frequency_cm-1": 27, "speed_km_per_s": 3.9, "lifetime_ps": 36, "percent_of_heat": 6.2}, {"branch": 2, "at": "q = (1/11, 0, 1/3)", "equivalent_wavevectors": 6, "frequency_cm-1": 42, "speed_km_per_s": 3.9, "lifetime_ps": 36, "percent_of_heat": 6.1}, {"branch": 3, "at": "q = (0, 0, 1/3)", "equivalent_wavevectors": 2, "frequency_cm-1": 56, "speed_km_per_s": 6.7, "lifetime_ps": 25, "percent_of_heat": 5.7}, {"branch": 2, "at": "q = (0, 1/11, 1/3)", "equivalent_wavevectors": 6, "frequency_cm-1": 43, "speed_km_per_s": 3.9, "lifetime_ps": 18, "percent_of_heat": 3.1}, {"branch": 1, "at": "q = (0, 1/11, 1/3)", "equivalent_wavevectors": 6, "frequency_cm-1": 41, "speed_km_per_s": 3.8, "lifetime_ps": 19, "percent_of_heat": 3.0}, {"branch": 1, "at": "q = (1/11, 0, 0)", "equivalent_wavevectors": 6, "frequency_cm-1": 26, "speed_km_per_s": 3.8, "lifetime_ps": 17, "percent_of_heat": 2.7}, {"branch": 3, "at": "q = (1/11, 0, 1/3)", "equivalent_wavevectors": 6, "frequency_cm-1": 73, "speed_km_per_s": 6.4, "lifetime_ps": 5.2, "percent_of_heat": 2.4}], "heat_capacity_weighted_anharmonic_linewidth_percent_of_frequency": 3.9, "cubic_forces_at_classical_thermal_displacements_percent_of_harmonic": 21, "four_phonon_percent_of_heat_carrying_phonons_scattering": 8, "tunnelling_percent_of_conductivity": 16}, "ground_state": {"method": "r²SCAN+U", "program": "dft", "energy_above_hull_meV_per_atom": 29, "magnetic_order": "antiferromagnetic"}, "notes_on_the_results": {"notes": ["The conductivity would be 7% higher without four-phonon scattering, and unchanged in the relaxation-time approximation.", "Our own correction for the longest sound waves, which phono3py's mesh samples poorly, gives 15% of the conductivity.", "The grains' walls are taken to scatter every phonon. The conductivity in grains includes 0.62 W/(m K) of tunnelling, which was calculated again with the walls' scattering added to the modes' widths. The values by axis within one grain include tunnelling.", "Tunnelling isn't calculated again for the mean values without four-phonon scattering and with one isotope of each element, but is held at 0.61 W/(m K).", "By the fitted force constants, the lowest optical mode at Γ is 195 cm⁻¹, moving the atoms mostly along c, with 40% of its kinetic energy on Mg (36% on Mg2), 29% on Ta and 28% on Fe; and the lowest mode of the waves that double the cell, at q = (0, 0, 3/2), is 107 cm⁻¹, moving the atoms mostly perpendicular to c, with 72% of its kinetic energy on Ta and 16% on O (11% on O1). A mode can be low because its atoms are heavy, so these shares needn't show which atom is held most loosely.", "A separate calculation of its harmonic spectrum, by frozen waves, found no imaginary mode at its own wavevectors."]}, "run_times": {"this_property": ["Drawing of randomly displaced supercells: 2 s on 4 vCPUs (AMD EPYC).", "r²SCAN+U single point, 74 runs (spin-polarised): from 12 s (60 atoms, 6 k-points) to 45 s (100 atoms, 2×2×2 k-mesh) on 16 vCPUs, summing to 30 min.", "PBEsol+U single point (20 atoms, 49 k-points, spin-polarised): 12 s on 4 vCPUs (AMD EPYC).", "PBEsol+U single point (20 atoms, 196 k-points, spin-polarised): 16 s on 16 vCPUs (Intel Xeon).", "PBEsol+U relaxation (20 atoms, 49 k-points, spin-polarised, 5 steps): 9 s on 16 vCPUs (AMD EPYC).", "PBEsol+U single point with band energies, 2 runs (20 atoms, 196 k-points, spin-polarised): 18 s (bands at 47 k-points) and 21 s (bands at 46 k-points) on 16 vCPUs (AMD EPYC).", "PBEsol+U DFPT permittivity and Born charges with their ground state (20 atoms, 81 k-points, further k-points of its own for the field's response, spin-polarised): 30 s on 16 vCPUs (AMD EPYC).", "phono3py and FourPhonon, phonon Boltzmann transport with three-phonon scattering and randomly sampled four-phonon processes, after a fit of force constants to given forces (10 atoms, 1,089 three-phonon q-points): 5.4 min on 16 vCPUs (AMD EPYC).", "Together these used 9.8 vCPU-hours."]}}